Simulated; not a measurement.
{"series": "Ir(hfac)(CO)2* → Ir(hfac)(CO)* + CO* (hfac is hexafluoroacetylacetonate, C5HO2F6) on Ir(211)", "what_changes": "the layer that covers the face", "about": "These values are gathered from the members' own records, and the series may have further members that aren't given here. A pair of members is compared in the methods that have both. The methods disagree on it if two put it in opposite orders, each by more than any stated margin, and it's otherwise too close to tell if one is within that margin. Signs are counted likewise. A percentage is null where the mean size is within the margin. Agreement between methods doesn't show that they're right.", "quantities": [{"quantity": "the top above the free molecule, in eV", "methods_and_checks": ["Plane-wave PAW DFT. rev-vdW-DF2 made the structures and vibrations, from starts that learned potentials proposed, and r²SCAN+rVV10, optB88-vdW and RPBE are single points on those structures. optB88-vdW is close kin to rev-vdW-DF2, so their agreement shows little. RPBE has no dispersion, so it binds large fragments too weakly, to the slab and to each other. A star marks what is adsorbed. Energies are electronic, with no zero-point energy unless they say so. PET-MAD ran with D3 dispersion. A covered cell keeps its whole layer, and no barrier to getting through that is counted. Against 15 barriers of small molecules on Ru, Rh, Ir and NiAl, derived from measurements (three are those of functionals that match molecular beams, one of them RPBE), the mean absolute error was 0.41 eV (46% of the mean size) in rev-vdW-DF2, 0.50 (55%) in r²SCAN+rVV10, 0.35 (39%) in optB88-vdW and 0.16 (18%) in RPBE. On average rev-vdW-DF2 put the 7 from the gas 0.56 eV (77%) too low, the 5 splittings on the surface 0.29 eV (31%) too low and the 3 recombinations 0.28 eV (22%) too high. In rev-vdW-DF2, 29 differences between them of over 0.2 eV (0.87 on average) were 58% off, and 86% had the right sign. So rev-vdW-DF2 missed our pass mark (0.2 eV and 25%, with differences under 50% off and 85% right in sign). RPBE met it. Trends between faces are barely tested. No measured case had a halogen, a precursor or a large ligand, or was on Mo or a silicide. That check is of clean faces. Among spectators only two values were checked, water's binding among O on Ru and CO's barrier to burning among O on Rh (with 0.44 of a layer, against the measured 0.5), and the mean absolute error was 0.18 eV (20% of the mean size) in rev-vdW-DF2, 0.33 (37%) in r²SCAN+rVV10, 0.18 (21%) in optB88-vdW and 0.27 (30%) in RPBE. These are too few for a pass."], "members": [{"member": "none", "rev-vdW-DF2": -4.18, "r²SCAN+rVV10": -5.0, "optB88-vdW": -4.11, "RPBE": -1.64}, {"member": "hfac*, 2 in the cell, or 1.1 a nm² (hfac is hexafluoroacetylacetonate, C5HO2F6)", "note": "Its own record lists doubts.", "rev-vdW-DF2": -3.92, "r²SCAN+rVV10": -4.72, "optB88-vdW": -3.98, "RPBE": -0.9}, {"member": "B*, 4 in the cell, or 2.2 a nm²", "note": "Its own record lists doubts.", "rev-vdW-DF2": -3.12, "r²SCAN+rVV10": -3.75, "optB88-vdW": -3.18, "RPBE": -1.22}, {"member": "Si*, 4 in the cell, or 2.2 a nm²", "note": "Its own record lists doubts.", "rev-vdW-DF2": -3.36, "r²SCAN+rVV10": -4.24, "optB88-vdW": -3.33, "RPBE": -0.67}, {"member": "Al*, 8 in the cell, or 4.4 a nm²", "note": "Its own record lists doubts.", "rev-vdW-DF2": -5.18, "r²SCAN+rVV10": -5.94, "optB88-vdW": -5.33, "RPBE": -2.81}, {"member": "CH3*, 10 in the cell, or 5.5 a nm²", "note": "Its own record lists doubts.", "rev-vdW-DF2": -2.65, "r²SCAN+rVV10": -3.39, "optB88-vdW": -2.71, "RPBE": 0.94}, {"member": "H*, 10 in the cell, or 5.5 a nm²", "note": "Its own record lists doubts.", "rev-vdW-DF2": -2.86, "r²SCAN+rVV10": -3.69, "optB88-vdW": -2.77, "RPBE": -0.18}, {"member": "CO*, 14 in the cell, or 7.7 a nm²", "note": "Its own record lists doubts.", "rev-vdW-DF2": -1.23, "r²SCAN+rVV10": -2.05, "optB88-vdW": -1.21, "RPBE": 3.05}, {"member": "NH*, 14 in the cell, or 7.7 a nm²", "note": "Its own record lists doubts.", "rev-vdW-DF2": -1.67, "r²SCAN+rVV10": -2.21, "optB88-vdW": -1.72, "RPBE": 0.38}, {"member": "O*, 14 in the cell, or 7.7 a nm²", "note": "The Ir–C distance is already 2.80 Å in the minimum before this saddle, which is past what counts as a bond. Its own record lists doubts.", "rev-vdW-DF2": -1.29, "r²SCAN+rVV10": -1.99, "optB88-vdW": -1.48, "RPBE": 1.05}], "agreement": {"margin": 0.05, "all methods but RPBE": {"on_each_member's_sign": {"agree": 10, "disagree": 0}, "on_each_pair's_order": {"agree": 44, "disagree": 1}}, "all methods": {"on_each_member's_sign": {"agree": 6, "disagree": 4}, "on_each_pair's_order": {"agree": 41, "disagree": 4}}, "r²SCAN+rVV10 against rev-vdW-DF2": {"on_each_member's_sign": {"agree": 10, "disagree": 0}, "on_each_pair's_order": {"agree": 44, "disagree": 1}, "mean_difference": -0.752, "mean_absolute_difference_as_percent_of_the_mean_size": 25.5, "mean_absolute_difference_in_changes_between_members_as_percent_of_their_mean_size": 7.7}, "optB88-vdW against rev-vdW-DF2": {"on_each_member's_sign": {"agree": 10, "disagree": 0}, "on_each_pair's_order": {"agree": 45, "disagree": 0}, "mean_difference": -0.036, "mean_absolute_difference_as_percent_of_the_mean_size": 2.6, "mean_absolute_difference_in_changes_between_members_as_percent_of_their_mean_size": 6.9}, "RPBE against rev-vdW-DF2": {"on_each_member's_sign": {"agree": 6, "disagree": 4}, "on_each_pair's_order": {"agree": 42, "disagree": 3}, "mean_difference": 2.75, "mean_absolute_difference_as_percent_of_the_mean_size": 93.2, "mean_absolute_difference_in_changes_between_members_as_percent_of_their_mean_size": 52.9}}}]}